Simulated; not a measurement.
{"case": "C in place of Ge or Si at the interface of NiSi₀.₅Ge₀.₅(010) on Si₀.₅Ge₀.₅(001)", "method": "The results below are calculated by density functional theory, and not measured. Each follows the name of its functional. The learned potential PET-MAD relaxed 333 starting structures. From its lowest and undistorted sites, r²SCAN in our DFT code (PAW, 500 eV, Gaussian smearing of 0.1 eV) relaxed 26 to 0.02 eV/Å on a shifted 3×3 k-mesh, and gave the listed sites' values on 5×5. The slab has a dipole correction. Its two ends are held, at the distance that PET-MAD's relaxation or else the clean cell gave, unless r²SCAN's stress across it was over 0.3 GPa and so reset that. HSE06, also in our DFT code, ran on the whole cell at r²SCAN's structures. Its value is its difference from r²SCAN on 3×3, added to r²SCAN's. Taking that on 2×2 instead moves the energies and shifts that are given by up to 0.10 eV. For 5 of HSE06's sites our DFT code warned that a state with a gap or unpaired electrons might lie lower, which wasn't pursued. Band edges are the bulk crystal's in the same functional, placed in the cell by the potential at its atoms. For the lower density, only each region's lowest site, and any undistorted rival of a distorted one, were relaxed again by r²SCAN in a wider cell, with spin where they had it and values on 3×3. The meshes leave a change of under about 0.03 eV between the densities unresolved. A site has spin only where a moment is given. Nothing has spin–orbit coupling.", "check_against_measurements": "This method failed its check against measurements: r²SCAN missed 14 segregation and partition energies at silicides and germanides by 0.46 eV (root mean square), against 0.28 eV for guessing zero, though nearly all of those rest on one study each and about half weren't at equilibrium. Its shifts at the lowest site missed 22 measured changes in the effective barrier, mostly at unknown densities of dopant, by 0.26 eV, against 0.29 eV for guessing no change, and had the right sign for only 11 of the 15 that were 0.1 eV or more. No measurement tested the segregation energy from the semiconductor's interior, which site is lowest, the barriers themselves, or any value in HSE06 or at the lower density.", "numerical_checks": "In 24 cases at contacts, r²SCAN single points in VASP came within 0.08 eV of our DFT code's for one segregation energy each and any shift, and a finer k-mesh moved those by up to 0.04 eV. A longer search found no lower site for that energy but for a form of Se in Si that only a dense sheet can take. A slab thinner by a fifth moved four dopants' energies at one contact by up to 0.07 eV from the semiconductor's interior and 0.13 eV from the metal's.", "limits": "This is one ordered interface at 0 K, with one dopant atom in each cell. It has no steps, dislocations, vacancies, clusters or second phases, which can dominate a real sample, and nothing tests whether so much of the dopant would dissolve.", "interface": "Calculated figures here are r²SCAN's, unless another method is named. NiSi₀.₅Ge₀.₅ (MnP type, with a = 5.21, b = 3.38 and c = 5.72 Å before straining) is laid with its (010) face on Si₀.₅Ge₀.₅(001), and its [1 0 0] direction along the semiconductor's [1 0 0]. The semiconductor has r²SCAN's own lattice, and the contact is strained to fit it, by +6.4% along that direction and −3.0% across it. This orientation was picked because it fits a small cell, and needn't be the one in which a real film grows. The SiGe is an ordered stand-in for the random alloy, in which every atom has two Si and two Ge neighbours. The contact's Si and Ge are ordered too. The Si₀.₅Ge₀.₅ ends in a plane of 2 Ge and 2 Si. The next plane has 2 Si, and the one over it 4 Ni, 2 Si and 2 Ge. At the interface, 2 Si lie off the contact's own sites, and are counted with it. The bonds from the semiconductor to the contact, up to 1.2 times the sum of the covalent radii, are 4 Si–Ni of 2.39 to 2.43 Å, 2 Ge–Si of 2.46 Å, 2 Ge–Ni of 2.46 Å and 2 Si–Si of 2.36 to 2.37 Å. The slab has 29 Å of the semiconductor under 16 Å of the contact. The contact's far face is held on the strained crystal's sites, and is bare. Hydrogen closes every bond of the semiconductor's far face. The learned potential PET-MAD searched over where each crystal ends and how the two lie, with single atoms of Ni and Si added or removed, and r²SCAN relaxed 10 of its lowest structures. The lowest of those was taken. Short anneals with that potential then found no lower arrangement of the same atoms. The search may have missed a lower structure, and kept only abrupt ones, so any mixing or further reaction of the two crystals is left out. The structure wasn't compared with a measured one.", "definitions": "The segregation energy is that of the cell with C on the lowest site found at the interface, less that with it on the lowest found in one side's interior, both in place of Ge or Si. It is negative where the dopant prefers the interface, which reaches from about 3.8 Å under the boundary to 4.1 Å over it. The boundary is the height at which Si₀.₅Ge₀.₅, below, meets NiSi₀.₅Ge₀.₅. The energies in sites count from that lowest site at the interface. Every cell is neutral and has one dopant, so in an interior too the dopants form a sheet. Its carriers can pass to the other side, 1 to 2 nm away, so that reference isn't a bulk crystal's at a set Fermi level. The shift is the doped cell's barrier for electrons less the clean cell's, from the electrostatic potential at the deep atoms of each side, so that it includes any band bending in the first 1 to 2 nm. The barrier for holes changes by as much the other way. A barrier lies between the Fermi level and a band edge of bulk Si₀.₅Ge₀.₅, and is negative where the Fermi level is in that band. C was also tried in place of Ni or as an interstitial, with DFT only where the potential put that near the lowest. Sites that replace different atoms are compared at the chemical potentials that the crystals Si, Ge and Ni₂SiGe set.", "warnings": ["Some of these results are doubtful; see the notes after them."], "dopant_density_in_1e14_per_cm2": 1.62, "segregation_energy_eV": {"from the interior of Si₀.₅Ge₀.₅": {"r2SCAN": -0.82, "HSE06": -0.85}, "from the interior of NiSi₀.₅Ge₀.₅": {"r2SCAN": -1.64, "HSE06": -1.98}}, "electron_barrier_shift_eV": {"r2SCAN": -0.02, "HSE06": -0.02}, "lowest_site_at_the_interface": {"relaxed_in": "r2SCAN", "place": "the first atomic layer of NiSi₀.₅Ge₀.₅", "sort": "in place of Si", "height_over_the_boundary_A": 0.6, "neighbours": "2 Si at 1.91 to 1.98 Å, 2 Ge at 2.04 to 2.23 Å and 1 Ni at 2.19 Å", "replaces_atom": 129, "largest_move_of_another_atom_A": 0.6}, "partition_energy_eV": {"inside NiSi₀.₅Ge₀.₅ less inside Si₀.₅Ge₀.₅": {"r2SCAN": 0.82, "HSE06": 1.13}}, "barriers_eV": {"r2SCAN": {"clean": {"for electrons": 0.54, "for holes": 0.06}, "doped": {"for electrons": 0.52, "for holes": 0.08}}, "HSE06": {"clean": {"for electrons": 0.73, "for holes": 0.19}, "doped": {"for electrons": 0.71, "for holes": 0.21}}}, "at_a_lower_density_in_r2SCAN": {"dopant_density_in_1e14_per_cm2": 0.81, "segregation_energy_eV": {"from the interior of Si₀.₅Ge₀.₅": -0.78, "from the interior of NiSi₀.₅Ge₀.₅": -1.68}, "electron_barrier_shift_eV": 0.0, "neighbours_at_the_interface": "2 Si at 1.93 to 1.98 Å, 2 Ge at 2.01 to 2.25 Å and 1 Ni at 2.20 Å"}, "over_all_sorts_of_site_in_r2SCAN": {"lowest_sort": {"at the interface": "as an interstitial", "inside Si₀.₅Ge₀.₅": "in place of Si", "inside NiSi₀.₅Ge₀.₅": "in place of Ni"}, "segregation_energy_eV": {"from the interior of Si₀.₅Ge₀.₅": -0.93, "from the interior of NiSi₀.₅Ge₀.₅": -0.99}, "electron_barrier_shift_eV": -0.13}, "sites": [{"relaxed_in": "r2SCAN", "place": "the interior of Si₀.₅Ge₀.₅", "sort": "in place of Ge", "height_over_the_boundary_A": -15.7, "neighbours": "2 Si at 2.01 Å and 2 Ge at 2.14 Å", "replaces_atom": 46, "counts_as_the_interface": false, "energy_eV": {"r2SCAN": 0.83}}, {"relaxed_in": "r2SCAN", "place": "the interior of Si₀.₅Ge₀.₅", "sort": "in place of Si", "height_over_the_boundary_A": -15.7, "neighbours": "2 Si at 2.00 Å and 2 Ge at 2.14 Å", "replaces_atom": 44, "counts_as_the_interface": false, "energy_eV": {"r2SCAN": 0.82, "HSE06": 0.85}}, {"relaxed_in": "r2SCAN", "place": "the seventh atomic layer of Si₀.₅Ge₀.₅", "sort": "in place of Ge", "height_over_the_boundary_A": -8.7, "neighbours": "2 Si at 2.00 to 2.01 Å and 2 Ge at 2.14 Å", "replaces_atom": 56, "counts_as_the_interface": false, "energy_eV": {"r2SCAN": 0.83}}, {"relaxed_in": "r2SCAN", "place": "the third atomic layer of Si₀.₅Ge₀.₅", "sort": "in place of Si", "height_over_the_boundary_A": -3.2, "neighbours": "2 Si at 1.97 to 1.98 Å and 2 Ge at 2.14 to 2.16 Å", "replaces_atom": 79, "counts_as_the_interface": true, "energy_eV": {"r2SCAN": 0.63, "HSE06": 0.64}, "electron_barrier_shift_eV": {"r2SCAN": -0.05, "HSE06": -0.06}}, {"relaxed_in": "r2SCAN", "place": "the second atomic layer of Si₀.₅Ge₀.₅", "sort": "in place of Si", "height_over_the_boundary_A": -1.8, "neighbours": "2 Si at 1.97 to 1.99 Å and 2 Ge at 2.12 to 2.16 Å", "replaces_atom": 80, "counts_as_the_interface": true, "energy_eV": {"r2SCAN": 0.69}, "electron_barrier_shift_eV": {"r2SCAN": -0.01}}, {"relaxed_in": "r2SCAN", "place": "the first atomic layer of Si₀.₅Ge₀.₅", "sort": "in place of Ge", "height_over_the_boundary_A": -1.0, "neighbours": "2 Si at 1.80 to 1.89 Å and 1 Ge at 1.98 Å", "replaces_atom": 83, "moved_off_that_site_A": 1.1, "counts_as_the_interface": true, "energy_eV": {"r2SCAN": 0.69}, "electron_barrier_shift_eV": {"r2SCAN": -0.05}}, {"relaxed_in": "r2SCAN", "place": "the interface", "sort": "as an interstitial", "height_over_the_boundary_A": -1.0, "neighbours": "3 Si at 1.88 to 1.95 Å and 1 Ge at 2.07 Å", "largest_move_of_another_atom_A": 1.1, "counts_as_the_interface": true, "energy_eV": {"r2SCAN": -0.07}, "electron_barrier_shift_eV": {"r2SCAN": 0.04}}, {"relaxed_in": "r2SCAN", "place": "the interface", "sort": "as an interstitial", "height_over_the_boundary_A": 0.0, "neighbours": "2 Si at 1.86 to 1.90 Å and 2 Ge at 1.94 to 1.99 Å", "largest_move_of_another_atom_A": 0.8, "counts_as_the_interface": true, "energy_eV": {"r2SCAN": -0.11, "HSE06": -0.2}, "electron_barrier_shift_eV": {"r2SCAN": -0.13, "HSE06": -0.16}}, {"relaxed_in": "r2SCAN", "place": "the first atomic layer of NiSi₀.₅Ge₀.₅", "sort": "in place of Si", "height_over_the_boundary_A": 0.6, "neighbours": "2 Si at 1.91 to 1.98 Å, 2 Ge at 2.04 to 2.23 Å and 1 Ni at 2.19 Å", "replaces_atom": 129, "largest_move_of_another_atom_A": 0.6, "counts_as_the_interface": true, "energy_eV": {"r2SCAN": 0.0, "HSE06": 0.0}, "electron_barrier_shift_eV": {"r2SCAN": -0.02, "HSE06": -0.02}}, {"relaxed_in": "r2SCAN", "place": "the second atomic layer of NiSi₀.₅Ge₀.₅", "sort": "in place of Ge", "height_over_the_boundary_A": 1.9, "neighbours": "1 Si at 1.88 Å and 4 Ni at 2.02 to 2.14 Å", "replaces_atom": 103, "counts_as_the_interface": true, "energy_eV": {"r2SCAN": 0.52}, "electron_barrier_shift_eV": {"r2SCAN": 0.02}}, {"relaxed_in": "r2SCAN", "place": "the interior of NiSi₀.₅Ge₀.₅", "sort": "in place of Ni", "height_over_the_boundary_A": 8.2, "neighbours": "2 Si at 1.85 Å, 1 Ge at 1.95 Å and 1 Ni at 1.96 Å", "replaces_atom": 131, "moved_off_that_site_A": 1.2, "counts_as_the_interface": false, "energy_eV": {"r2SCAN": 0.89}}, {"relaxed_in": "r2SCAN", "place": "the interior of NiSi₀.₅Ge₀.₅", "sort": "in place of Ge", "height_over_the_boundary_A": 9.9, "neighbours": "5 Ni at 1.95 to 2.05 Å", "replaces_atom": 136, "counts_as_the_interface": false, "energy_eV": {"r2SCAN": 1.64, "HSE06": 1.98}}], "change_in_an_electrons_potential_energy": {"about": "In r²SCAN, with the dopant on that lowest site: the median over the other atoms in slices of 4 Å, against the deep atoms of Si₀.₅Ge₀.₅.", "height_over_the_boundary_A": [-29, -25, -22, -19, -14, -10, -6, -2, 2, 6, 10, 14, 16], "eV": [0.0, 0.0, 0.0, 0.0, 0.0, 0.0, 0.0, 0.03, 0.06, 0.02, 0.02, 0.02, 0.02]}, "structures": {"about": "Cartesian positions in Å, both relaxed in r²SCAN. The doped one has the lowest site at the interface, and began from PET-MAD's relaxed structure. Atoms count from 1.", "cell": [[5.5488, 5.5488, 0.0], [-5.5488, 5.5488, 0.0], [0.0, 0.0, 60.2938]], "boundary_z": 37.36, "held_atoms": [1, 2, 3, 5, 17, 18, 19, 21, 33, 34, 35, 36, 37, 38, 39, 40, 147, 148, 149, 150, 151, 152, 153, 154, 171, 172, 173, 174, 175, 176, 177, 178], "clean": ["Si -1.590 3.885 7.855", "Ge 1.138 6.714 7.809", "Si -0.009 8.303 9.163", "Si -1.347 6.919 10.535", "Ge -2.717 5.565 9.111", "Ge -4.166 4.169 10.511", "Si -0.037 11.057 11.913", "Si -1.368 9.674 13.301", "Ge -2.756 8.297 11.906", "Ge 1.344 1.359 13.294", "Si -0.036 2.744 14.689", "Si 4.181 6.907 16.076", "Ge 2.797 5.523 14.682", "Ge 1.349 4.136 16.073", "Si -0.036 5.521 17.464", "Ge -2.752 2.748 17.463", "Si -1.590 9.435 7.854", "Ge 1.139 1.164 7.810", "Si -0.009 2.753 9.164", "Si -1.348 1.370 10.536", "Ge 2.831 5.565 9.110", "Ge 1.383 4.169 10.510", "Si -0.037 5.508 11.912", "Si -1.368 4.126 13.301", "Ge 2.793 8.297 11.907", "Ge 1.344 6.908 13.294", "Si -0.036 8.292 14.689", "Si -1.368 6.907 16.076", "Ge -2.752 5.523 14.682", "Ge 1.349 9.684 16.073", "Si 5.512 5.521 17.464", "Ge -2.752 8.297 17.463", "H -2.657 2.882 7.624", "H -1.137 4.275 6.495", "H 0.102 5.608 7.579", "H 1.543 7.179 6.412", "H -2.655 8.431 7.624", "H -1.137 9.824 6.493", "H -5.445 5.607 7.578", "H 1.546 1.631 6.413", "Si -1.367 4.136 18.853", "Ge 1.347 6.911 18.852", "Si -0.037 8.299 20.242", "Si -1.368 6.912 21.629", "Ge -2.753 5.524 20.241", "Ge 1.348 9.687 21.631", "Si 5.511 5.527 23.019", "Si -1.368 9.689 24.408", "Ge -2.752 8.299 23.020", "Ge 1.347 1.365 24.409", "Si -0.036 2.755 25.797", "Si -1.370 1.367 27.179", "Ge 2.793 5.524 25.797", "Ge 1.348 4.139 27.194", "Si -0.043 5.535 28.571", "Ge -2.749 2.747 28.579", "Si -1.367 9.684 18.853", "Ge 1.347 1.362 18.852", "Si -0.037 2.750 20.242", "Si -1.368 1.363 21.629", "Ge 2.796 5.524 20.241", "Ge 1.348 4.138 21.631", "Si -0.038 5.527 23.019", "Si -1.368 4.140 24.408", "Ge -2.752 2.750 23.020", "Ge 1.347 6.914 24.409", "Si -0.036 8.304 25.797", "Si -1.370 6.916 27.179", "Ge -2.756 5.525 25.797", "Ge 1.348 9.688 27.194", "Si 5.505 5.535 28.571", "Ge -2.749 8.296 28.579", "Si -1.367 4.146 29.961", "Ge 1.342 6.914 29.967", "Si -0.027 8.324 31.353", "Si -1.376 6.922 32.689", "Ge -2.772 5.510 31.353", "Ge 1.355 9.680 32.797", "Si 5.473 5.579 34.106", "Si -1.346 9.719 35.506", "Ge -2.712 8.254 34.162", "Ge 1.330 1.344 35.553", "Ge 2.514 5.207 36.939", "Si -1.367 9.695 29.961", "Ge 1.342 1.365 29.967", "Si -0.027 2.775 31.354", "Si -1.376 1.373 32.690", "Ge 2.777 5.510 31.353", "Ge 1.355 4.131 32.797", "Si -0.076 5.579 34.106", "Si -1.345 4.170 35.506", "Ge -2.712 2.705 34.162", "Ge 1.329 6.893 35.553", "Si 0.126 8.510 36.950", "Ge -3.035 5.207 36.939", "Ni 1.538 3.788 38.689", "Ni -1.284 6.700 40.695", "Ni 1.530 6.017 40.665", "Ni -1.062 8.659 39.070", "Si -2.990 7.413 39.230", "Ge 3.211 4.427 40.534", "Si 0.555 8.156 40.624", "Ge -0.123 5.308 39.091", "Ni 1.555 3.832 42.319", "Ni -1.299 6.717 43.904", "Ni 1.560 6.010 43.958", "Ni -1.167 8.699 42.245", "Si -2.988 7.287 42.316", "Ge 3.292 4.428 43.939", "Si 0.515 8.112 43.940", "Ge -0.180 5.383 42.304", "Ni 1.538 9.337 38.689", "Ni 4.265 6.700 40.695", "Ni -4.019 6.016 40.665", "Ni -1.062 3.110 39.070", "Si 2.559 7.413 39.230", "Ge -2.337 4.427 40.534", "Si 0.555 2.607 40.624", "Ge -0.123 10.857 39.092", "Ni 1.555 9.380 42.319", "Ni 4.250 6.717 43.904", "Ni -3.989 6.010 43.958", "Ni -1.167 3.150 42.245", "Si 2.561 7.287 42.317", "Ge -2.257 4.428 43.939", "Si 0.515 2.564 43.940", "Ge 5.369 5.383 42.304", "Si 0.126 2.961 36.950", "Si -1.284 6.764 37.699", "Si 4.265 6.764 37.699", "Ni 1.523 3.834 45.580", "Ni -1.302 6.710 47.252", "Ni 1.559 6.010 47.202", "Ni -1.153 8.676 45.592", "Si -2.967 7.288 45.583", "Ge 3.282 4.439 47.228", "Si 0.526 8.109 47.226", "Ge -0.205 5.415 45.582", "Ni 1.542 3.829 48.861", "Ni -1.299 6.710 50.478", "Ni 1.558 6.006 50.496", "Ni -1.157 8.685 48.873", "Si -2.993 7.278 48.860", "Ge 3.280 4.440 50.534", "Si 0.532 8.105 50.523", "Ge -0.179 5.393 48.862", "Ni 1.543 3.827 52.151", "Ni -1.289 6.707 53.794", "Ni 1.575 6.005 53.794", "Ni -1.142 8.674 52.151", "Si -2.969 7.275 52.151", "Ge 3.293 4.431 53.794", "Si 0.537 8.106 53.794", "Ge -0.176 5.402 52.151", "Ni 1.523 9.382 45.580", "Ni 4.247 6.710 47.252", "Ni -3.990 6.010 47.202", "Ni -1.153 3.127 45.592", "Si 2.582 7.288 45.583", "Ge -2.267 4.439 47.228", "Si 0.526 2.560 47.226", "Ge 5.344 5.415 45.582", "Ni 1.542 9.377 48.861", "Ni 4.250 6.710 50.478", "Ni -3.991 6.006 50.496", "Ni -1.157 3.136 48.873", "Si 2.555 7.278 48.860", "Ge -2.269 4.440 50.534", "Si 0.532 2.556 50.523", "Ge 5.370 5.393 48.862", "Ni 1.543 9.376 52.151", "Ni 4.260 6.707 53.794", "Ni -3.974 6.005 53.794", "Ni -1.142 3.126 52.151", "Si 2.580 7.275 52.151", "Ge -2.255 4.431 53.794", "Si 0.537 2.557 53.794", "Ge 5.373 5.402 52.151"], "doped": ["Si -1.590 3.885 7.949", "Ge 1.138 6.714 7.903", "Si -0.009 8.303 9.257", "Si -1.350 6.919 10.629", "Ge -2.717 5.565 9.205", "Ge -4.169 4.169 10.604", "Si -0.047 11.050 12.006", "Si -1.381 9.666 13.394", "Ge -2.766 8.290 12.000", "Ge 1.331 1.352 13.387", "Si -0.055 2.731 14.783", "Si 4.159 6.894 16.168", "Ge 2.779 5.510 14.775", "Ge 1.328 4.123 16.167", "Si -0.063 5.503 17.558", "Ge -2.779 2.730 17.555", "Si -1.590 9.435 7.947", "Ge 1.139 1.164 7.904", "Si -0.009 2.753 9.258", "Si -1.351 1.369 10.629", "Ge 2.831 5.565 9.204", "Ge 1.380 4.169 10.604", "Si -0.047 5.502 12.006", "Si -1.381 4.118 13.394", "Ge 2.783 8.290 12.000", "Ge 1.331 6.900 13.388", "Si -0.055 8.280 14.783", "Si -1.390 6.893 16.170", "Ge -2.770 5.510 14.775", "Ge 1.328 9.672 16.166", "Si 5.486 5.504 17.556", "Ge -2.779 8.279 17.557", "H -2.657 2.882 7.718", "H -1.137 4.275 6.589", "H 0.102 5.608 7.673", "H 1.543 7.179 6.506", "H -2.655 8.431 7.717", "H -1.137 9.824 6.587", "H -5.445 5.607 7.672", "H 1.546 1.631 6.507", "Si -1.398 4.116 18.946", "Ge 1.319 6.893 18.945", "Si -0.071 8.276 20.334", "Si -1.407 6.888 21.720", "Ge -2.789 5.500 20.333", "Ge 1.310 9.663 21.726", "Si 5.468 5.497 23.116", "Si -1.417 9.655 24.501", "Ge -2.796 8.270 23.109", "Ge 1.304 1.337 24.503", "Si -0.085 2.725 25.888", "Si -1.424 1.334 27.262", "Ge 2.739 5.489 25.888", "Ge 1.292 4.106 27.290", "Si -0.099 5.488 28.683", "Ge -2.813 2.706 28.656", "Si -1.397 9.666 18.946", "Ge 1.317 1.344 18.945", "Si -0.073 2.726 20.336", "Si -1.407 1.339 21.726", "Ge 2.762 5.501 20.334", "Ge 1.310 4.114 21.722", "Si -0.081 5.499 23.109", "Si -1.413 4.114 24.500", "Ge -2.797 2.723 23.116", "Ge 1.297 6.883 24.502", "Si -0.093 8.265 25.894", "Si -1.425 6.880 27.291", "Ge -2.802 5.494 25.893", "Ge 1.292 9.654 27.276", "Si 5.448 5.498 28.650", "Ge -2.815 8.264 28.685", "Si -1.444 4.088 30.055", "Ge 1.296 6.878 30.065", "Si -0.085 8.291 31.434", "Si -1.440 6.886 32.753", "Ge -2.842 5.465 31.438", "Ge 1.280 9.646 32.890", "Si 5.425 5.485 34.285", "Si -1.511 9.604 35.583", "Ge -2.837 8.195 34.180", "Ge 1.317 1.297 35.679", "Ge 2.445 5.199 37.013", "Si -1.420 9.670 30.051", "Ge 1.267 1.322 30.062", "Si -0.127 2.701 31.456", "Si -1.445 1.319 32.878", "Ge 2.737 5.483 31.460", "Ge 1.272 4.084 32.823", "Si -0.118 5.535 34.139", "Si -1.367 4.171 35.573", "Ge -2.812 2.710 34.301", "Ge 1.240 6.835 35.637", "Si -0.374 8.043 36.958", "Ge -2.870 5.309 37.111", "Ni 1.376 3.869 38.729", "Ni -1.283 6.735 40.873", "Ni 1.493 5.977 40.613", "Ni -0.876 8.567 39.130", "Si -2.875 7.498 39.132", "Ge 3.234 4.400 40.444", "Si 0.636 8.140 40.731", "Ge -0.342 5.490 39.042", "Ni 1.586 3.848 42.287", "Ni -1.296 6.724 43.878", "Ni 1.593 6.019 43.973", "Ni -1.159 8.752 42.259", "Si -3.016 7.315 42.332", "Ge 3.311 4.452 43.937", "Si 0.519 8.106 43.945", "Ge -0.138 5.365 42.343", "Ni 1.715 9.393 38.886", "Ni 4.326 6.679 40.622", "Ni -3.980 6.107 40.600", "Ni -1.144 3.178 39.054", "Si 2.560 7.382 39.257", "Ge -2.304 4.493 40.639", "Si 0.541 2.643 40.583", "Ge -0.061 10.787 39.029", "Ni 1.581 9.394 42.374", "Ni 4.272 6.735 43.906", "Ni -3.980 6.019 43.975", "Ni -1.146 3.135 42.234", "Si 2.592 7.252 42.279", "Ge -2.229 4.431 43.946", "Si 0.542 2.582 43.934", "Ge 5.409 5.421 42.281", "Si 0.098 2.958 36.988", "C -1.450 6.813 37.945", "Si 4.260 6.739 37.745", "Ni 1.545 3.846 45.593", "Ni -1.284 6.714 47.253", "Ni 1.567 6.020 47.204", "Ni -1.143 8.682 45.585", "Si -2.951 7.300 45.581", "Ge 3.296 4.448 47.228", "Si 0.538 8.123 47.219", "Ge -0.191 5.426 45.577", "Ni 1.552 3.833 48.863", "Ni -1.295 6.713 50.477", "Ni 1.564 6.009 50.495", "Ni -1.150 8.691 48.873", "Si -2.984 7.279 48.858", "Ge 3.286 4.443 50.534", "Si 0.535 8.109 50.521", "Ge -0.170 5.398 48.864", "Ni 1.543 3.827 52.151", "Ni -1.289 6.707 53.794", "Ni 1.575 6.005 53.794", "Ni -1.142 8.674 52.151", "Si -2.969 7.275 52.151", "Ge 3.293 4.431 53.794", "Si 0.537 8.106 53.794", "Ge -0.176 5.402 52.151", "Ni 1.533 9.390 45.560", "Ni 4.257 6.720 47.262", "Ni -3.973 6.017 47.191", "Ni -1.128 3.136 45.601", "Si 2.604 7.300 45.592", "Ge -2.259 4.442 47.225", "Si 0.540 2.565 47.232", "Ge 5.348 5.426 45.585", "Ni 1.551 9.384 48.862", "Ni 4.255 6.712 50.474", "Ni -3.987 6.009 50.497", "Ni -1.150 3.143 48.877", "Si 2.559 7.287 48.862", "Ge -2.265 4.444 50.536", "Si 0.537 2.559 50.521", "Ge 5.382 5.398 48.860", "Ni 1.543 9.376 52.151", "Ni 4.260 6.707 53.794", "Ni -3.974 6.005 53.794", "Ni -1.142 3.126 52.151", "Si 2.580 7.275 52.151", "Ge -2.255 4.431 53.794", "Si 0.537 2.557 53.794", "Ge 5.373 5.402 52.151"]}, "notes_on_the_results": {"warnings": ["At the interface r²SCAN puts C 0.11 eV lower as an interstitial, so the main values aren't those of its lowest site.", "On some of the other sites r²SCAN's Fermi level reaches a band edge, which limits their shifts.", "Inside NiSi₀.₅Ge₀.₅, r²SCAN puts C 0.76 eV lower in place of Ni, so the main value from there isn't counted from its lowest site."]}, "run_times": ["r²SCAN relaxation in our DFT code, 34 runs (178 to 179 atoms): 346 to 983 s each on 16 vCPUs (AMD EPYC).", "search of the dopant's sites with the learned potential PET-MAD (178 atoms): 868 s on 16 vCPUs (AMD EPYC).", "r²SCAN single point in our DFT code, 28 runs (2 to 179 atoms): 5 to 666 s each on 16 vCPUs (AMD EPYC).", "r²SCAN single point in our DFT code, 9 runs (178 to 356 atoms): 293 to 968 s each on 32 vCPUs (AMD EPYC).", "HSE06 single point in our DFT code, 6 runs (178 to 179 atoms): 420 to 1,334 s each on 60 vCPUs (AMD EPYC, Intel Xeon).", "HSE06 single point in our DFT code, 6 runs (178 to 179 atoms): 235 to 369 s each on 32 vCPUs (AMD EPYC).", "HSE06 single point in our DFT code, 2 runs (2 atoms): 6 to 7 s each on 16 vCPUs (AMD EPYC).", "r²SCAN relaxation in our DFT code, 6 runs (356 atoms): 300 to 800 s each on 32 vCPUs (AMD EPYC).", "r²SCAN band edges of a bulk crystal in our DFT code, 2 runs (4 atoms): 8 to 9 s each on 16 vCPUs (AMD EPYC).", "HSE06 band edges of a bulk crystal in our DFT code (4 atoms): 20 s on 16 vCPUs (AMD EPYC)."]}